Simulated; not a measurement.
{"formula": "Sm2Ti2O5S2", "space_group": "I4/mmm", "property": "relaxed structure and ground state", "method": {"name": "optB86b-vdW", "program": "VASP 6.6.1", "in_general": "The crystal is relaxed with density functional theory in VASP, a plane-wave PAW code, using optB86b-vdW, a nonlocal van der Waals functional, with spin. DFT starts from a learned potential's guess (PET-MAD or PET-OMat) where that lies near the starting structure, and from the starting structure too where the guess goes far. A few collinear magnetic orders are tried wherever a moment survives, and the relaxation keeps the starting symmetry unless such an order lowers it. All this is at 0 K, for perfectly ordered crystals, without zero-point energy, spin–orbit coupling or a Hubbard U. VASP gives the energies, forces and stresses, and our own optimiser moves the atoms and the cell, with the stress corrected for the finite cutoff.", "caveats": ["Sm's empty 4f level may really lie below the conduction band, and narrow the gap.", "Holding 4f in the core can leave false steps in formation energy against La and Lu, which keep it in the valence. We haven't measured them in optB86b-vdW. A frozen 4f shell overstates the lanthanides' contraction. In our r²SCAN tests against measured cells, insulators' volumes were typically 2% too large with Pr or Nd and 1 to 2% too small with Dy to Tm, against 0.5% too large with Y, La or Lu.", "Our PAW files hold the 4f electrons of Sm in the core, as those of a trivalent ion, so its 4f moments and levels are left out unless a method treats that shell by name."]}, "notes": ["Sm is calculated as trivalent, with its 4f electrons held in the core, so their moment and levels are left out."], "values": {"volume_Å3_per_atom": 15.26, "density_g_per_cm3": 5.35, "formation_energy_eV_per_atom": -3.071, "band_gap_eV": 0.8, "least_direct_gap_eV": 0.8, "magnetic_order_without_4f_moments": "none"}, "structure": {"cell": {"a": 3.817, "c": 23.044}, "sites": [["Sm", "4e", 0, 0, 0.3337], ["Ti", "4e", 0, 0, 0.0782], ["O", "2a", 0, 0, 0], ["O", "8g", 0, 0.5, 0.0978], ["S", "4e", 0, 0, 0.2046]], "relaxed_in": "optB86b-vdW", "starting_structure": "a measured one from the Crystallography Open Database", "before_relaxation": {"space_group": "I4/mmm", "cell": {"a": 3.819, "c": 22.964}, "sites": [["Sm", "4e", 0, 0, 0.3338], ["Ti", "4e", 0, 0, 0.0781], ["O", "2a", 0, 0, 0], ["O", "8g", 0, 0.5, 0.0975], ["S", "4e", 0, 0, 0.2037]]}}, "measured": ["Measured at an unlisted temperature: a = 3.819 Å and c = 22.964 Å (C. R. Acad. Sci. Paris, T. 1, Serie II 2, 93, 1999; COD 1009075). The relaxed volume is 0.2% larger. In the measured cell, the relaxed fractional coordinates put every atom within 0.03 Å of its measured place."], "notes_on_the_results": {"notes": ["Relaxed Sm₂Ti₂O₅S₂: space group I4/mmm, 11 atoms in the primitive cell, 15.26 Å³ per atom, 5.35 g/cm³", "Neighbours: Sm has 4 O at 2.48 Å and 5 S (4 at 2.84 and 1 at 2.98 Å). Ti has 5 O (1 at 1.80 and 4 at 1.96 Å) and 1 S at 2.91 Å [TiO₅S octahedron, uneven bonds, angles 77 to 103°]. O1 has 2 Ti at 1.80 Å (180° apart). O2 has 2 Ti at 1.96 Å (153° apart) and 2 Sm at 2.48 Å. S has 5 Sm (4 at 2.84 and 1 at 2.98 Å) and 1 Ti at 2.91 Å. The shortest Sm–Ti distance is 3.38 Å, Ti–Ti 3.60 Å and Sm–Sm 3.82 Å.", "Formation energy: −3.071 eV per atom, from rhombohedral Sm (space group R-3m), ω-Ti (space group P6/mmm; optB86b-vdW puts this form 11 meV per atom lower than hcp Ti), O₂ molecules and orthorhombic S₈ (space group Fddd).", "Holding 4f in the core can leave false steps in formation energy against La and Lu, which keep it in the valence. We haven't measured them in optB86b-vdW. A frozen 4f shell overstates the lanthanides' contraction. In our r²SCAN tests against measured cells, insulators' volumes were typically 2% too large with Pr or Nd and 1 to 2% too small with Dy to Tm, against 0.5% too large with Y, La or Lu. Sm's empty 4f level may really lie below the conduction band, and narrow the gap.", "Magnetism: no moments survive from a start with parallel spins. Sm's 4f moment is left out, since its 4f electrons are held in the core.", "Band gap (optB86b-vdW): 0.80 eV, direct, at Γ."]}, "run_times": {"this_calculation": ["VASP, optB86b-vdW single point, 3 runs (11 atoms): from 46 s (25 k-points, spin-polarised, light settings) to 81 s (200 k-points) on 16 vCPUs, summing to 3.0 min.", "The learned potential PET-OMat, finite-difference Hessian to precondition DFT's relaxation (11 atoms): 11 s on 4 vCPUs (AMD EPYC).", "VASP, optB86b-vdW relaxation (11 atoms, 72 k-points, 3 steps): 2.5 min on 16 vCPUs (Intel Xeon).", "VASP, optB86b-vdW single point with band energies (11 atoms, 128 k-points, bands at 102 k-points): 2.1 min on 16 vCPUs (Intel Xeon).", "Together these used 2.0 vCPU-hours."]}}